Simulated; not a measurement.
{"formula": "Tl2PtBr2Cl4", "space_group": "I4/mmm", "property": "refractive index and optical absorption", "method": {"name": "r²SCAN+rVV10 by independent particles, moved to HSE06's gap, without excitons, local fields, phonons or spin–orbit coupling", "program": "dft", "known_error": "In our tests on 54 crystals with direct gaps over 1.2 eV, it missed the refractive index measured below the gap by 3% on average, while Abbe numbers were about a quarter too high, and absorption near the edge was often only half the measured."}, "notes": ["If p, d or f levels of Tl and Pt form a band edge, spin–orbit coupling mixes them, which can brighten a weak or forbidden transition, though not one that parity forbids.", "The onsets share the error of HSE06's gap. We have no test on such crystals, and in our tests on nine compounds of Pd, Pt or Ir without moments, none an oxide, fluoride or chloride, HSE06 missed the measured gap by 0.3 eV on average, either way.", "In our tests on five halides of Tl or Pb, HSE06's gap with the coupling was 0.4 to 1.0 eV narrower than the measured one.", "Coordinates of k are in the reciprocal axes of the conventional cell.", "The remaining notes are on the crystal's structure and ground state.", "In our tests on compounds of Rh, Ir, Pd, Pt or Au with oxygen or a halogen, the gap in r²SCAN+rVV10 was typically 30 to 50% narrower than HSE06's, which may itself be too wide."], "values": {"refractive_index_at_long_wavelengths": 2.24, "electronic_permittivity": 5.02, "refractive_index_at_589_nm": 2.38, "refractive_index_at_589_nm_by_polarisation": {"across c": 2.33, "along c": 2.47}, "birefringence_at_long_wavelengths": 0.085, "birefringence_at_589_nm": 0.14, "abbe_number": null, "onset_of_direct_absorption_at_1_per_μm_eV": 3.02, "onset_above_band_gap_eV": 0.95, "onset_of_direct_absorption_at_10_per_μm_eV": 3.35, "direct_absorption_at_589_nm_per_μm": 0, "efficiency_of_an_ideal_solar_cell_0.5_μm_thick_by_direct_absorption_percent": 6.4}, "structure": {"cell": {"a": 6.96, "c": 9.911}, "sites": [["Tl", "4d", 0, 0.5, 0.25], ["Pt", "2a", 0, 0, 0], ["Br", "4e", 0, 0, 0.2493], ["Cl", "8h", 0.2365, 0.2365, 0]], "relaxed_in": "r²SCAN+rVV10", "starting_structure": "a calculated one from the Alexandria database"}, "ground_state": {"method": "r²SCAN+rVV10", "program": "dft", "energy_above_hull_meV_per_atom": 3, "magnetic_order": "none"}, "notes_on_the_results": {"notes": ["Every transition is moved up by 0.78 eV, which makes the least direct gap 2.23 eV, as in HSE06. The band gap in HSE06 is 2.08 eV, and without phonons nothing is absorbed between the two.", "The transition across r²SCAN+rVV10's least direct gap, at the zone-boundary point k = (0.5, 0.5, 0), is forbidden or nearly so: its Kane energy 2|p|²/m is under 0.01 eV. The first transition at that point whose mean Kane energy is 1 eV or more lies 0.96 eV higher.", "Direct absorption that is under 1 per μm, but can still matter in a thick piece, begins at the least direct gap of 2.23 eV.", "The polarisations' onsets lie close together: their spread, from where one reaches 1 per μm to where all do, is 0.06 eV.", "Up to 9 eV, the mean ε₂, smoothed by 0.1 eV, has peaks of 3.8 at 3.7 eV and 8.7 at 6.1 eV.", "The mean index rises by 0.1356 from 656 to 486 nm, for an Abbe number of 10.2, which doesn't count, since the crystal absorbs at or near those wavelengths.", "Sunlight (AM1.5G) offers 12.9 mA/cm² above the band gap of 2.08 eV, of which a film 500 nm thick on a mirror, with no reflection at its front, absorbs 4.0 by direct transitions. With only the radiative loss of a perfect absorber with that gap, a film's efficiency would be 6.4%."]}, "run_times": {"this_property": ["HSE06 single point with band energies (9 atoms, 75 k-points, bands at 4 k-points): 21 s on 16 vCPUs (Intel Xeon).", "r²SCAN+rVV10 single point with independent-particle optics (9 atoms, 75 k-points, 92 bands, k·p interpolation between the k-points): 56 s on 4 vCPUs (Intel Xeon).", "r²SCAN+rVV10 single point with independent-particle optics (9 atoms, 75 k-points, 1 k-point for the optics, 20 empty bands): 27 s on 4 vCPUs (Intel Xeon).", "Together these used 11 vCPU-minutes."]}}